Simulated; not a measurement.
{"formula": "La2Cu2Al", "space_group": "Immm", "property": "Bader charges", "method": {"name": "r²SCAN, with Bader's analysis of the density", "program": "our DFT code", "known_error": "In our tests on over 100 crystals, our DFT code's and VASP's mean charges of an element differed by 0.01 e in the median, and by about 0.3 e at most, in perchlorates, where our DFT code's match a calculation with all the electrons."}, "notes": ["A Bader charge is not an oxidation state: in a salt it's usually smaller, and in an alloy it also counts how the atoms share the space.", "Our own script averages the atoms' charges, and gives any maximum of the density on a bond between two like atoms of a non-metal or metalloid to those atoms.", "Electrons between the atoms, as in an electride, count as an atom's unless the density has a maximum there."], "caution": "The crystal's structure or ground state is in some doubt; see the notes after the results.", "values": {"mean_charges_e": {"La": 1.17, "Cu": -1.14, "Al": -0.06}, "mean_basin_volumes_Å3": {"La": 24.5, "Cu": 21.4, "Al": 20.4}}, "structure": {"cell": {"a": 4.33, "b": 5.631, "c": 9.217}, "sites": [["La", "4i", 0, 0, 0.3033], ["Cu", "4g", 0, 0.2539, 0], ["Al", "2b", 0, 0.5, 0.5]], "relaxed_in": "r²SCAN", "starting_structure": "a calculated one from the Alexandria database"}, "ground_state": {"method": "r²SCAN", "program": "our DFT code", "energy_above_hull_meV_per_atom": 9, "magnetic_order": "none"}, "notes_on_the_results": {"notes": ["The remaining notes are on the crystal's structure and ground state.", "Learned potentials relaxed some other structures of this formula and put them higher, and DFT didn't calculate them, so one may still be lower."]}, "run_times": {"this_property": ["Our DFT code, r²SCAN single point with Bader charges (5 atoms, 864 k-points): 29 s on 4 vCPUs (AMD EPYC)."]}}